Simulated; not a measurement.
{"formula": "K5H3S5O14", "space_group": "C2/m", "property": "relaxed structure and formation energy", "method": {"name": "r²SCAN", "program": "dft", "known_error": "On oxides and halides in our tests, it missed measured formation enthalpies by 0.07 eV per atom and volumes by 1% on average. Its competing phases and elements may have used any of our builds. Put on one zero, their energies agreed within 0.13 meV per atom in nine of ten, but about one magnetic run in fifty ended in another state."}, "notes": ["The hull is built from a list of measured and predicted phases of these elements, in the same method. Most of those were relaxed by a learned potential and then loosely by DFT, which in a few left the potential's cell as it was.", "A label such as K1 counts that element's sites, in the structure's order.", "The formation energy is relative to bcc K, H₂ molecules, orthorhombic S₈ and O₂ molecules.", "Our list of phases has no other structure of this formula, so none was compared.", "The gap in r²SCAN is typically 20 to 30% too narrow, by our tests."], "values": {"formation_energy_eV_per_atom": -1.578, "energy_above_hull_meV_per_atom": 105, "cohesive_energy_eV_per_atom": 4.01, "band_gap_eV": 4.24, "gap_is_direct": false, "least_direct_gap_eV": 4.27, "density_g_per_cm3": 2.26, "volume_Å3_per_atom": 15.83, "magnetic_order": "none", "dimensions_of_bonding": 3, "is_polar": false, "nearest_neighbours_Å": {"H–S": 1.35, "S–O": 1.45, "K–O": 2.66}, "neighbours": {"K1": "6 O (2 at 2.66 and 4 at 2.75 Å) [KO₆ octahedron, angles 77 to 103°]", "K2": "8 O (4 at 2.77 and 4 at 2.95 Å)", "K3": "7 O at 2.79 to 2.93 Å [2 more O at 3.50 Å]", "K4": "9 O at 2.76 to 3.24 Å", "K5": "7 O at 2.71 to 2.81 Å", "K6": "9 O at 2.76 to 3.04 Å", "H1": "1 S at 1.36 Å, facing 2 O at 3.01 Å (S–H···O 114°, beyond van der Waals contact)", "H2": "1 S at 1.35 Å, facing 1 O at 2.35 Å (S–H···O 127°)", "H3": "1 S at 1.35 Å, facing 2 O at 2.52 Å (S–H···O 130°)", "S1": "3 O (1 at 1.47 and 2 at 1.48 Å) and 1 S at 2.26 Å", "S2": "2 O at 1.50 Å (110° apart) and 1 S at 2.26 Å", "S3, S4 and S5": "1 H at 1.35 to 1.36 Å and 3 O at 1.45 to 1.47 Å", "O1 and O3": "1 S at 1.46 to 1.47 Å and 3 K (1 at 2.66 to 2.76 and 2 at 3.04 to 3.24 Å)", "O2": "1 S at 1.45 Å and 1 K at 2.82 Å", "O4": "1 S at 1.46 Å and 2 K at 2.76 and 2.77 Å", "O5, O6, O7 and O8": "1 S at 1.46 to 1.50 Å and 3 K at 2.71 to 2.95 Å", "O9": "1 S at 1.46 Å and 3 K (1 at 2.73, 1 at 2.83 and 1 at 3.18 Å)"}, "shortest_distances_of_other_pairs_Å": {"K–S": 3.3, "K–K": 3.82}, "lowest_mixture_of_other_formulas": [{"formula": "K3HS2O8", "space_group": "C2/c", "share_of_atoms": 0.864, "formation_energy_eV_per_atom": -1.857, "structure_is_from": "the Materials Project"}, {"formula": "H2O", "space_group": "Cmc2_1", "share_of_atoms": 0.074, "formation_energy_eV_per_atom": -1.045, "structure_is_from": "the Materials Project"}, {"formula": "S", "share_of_atoms": 0.062}], "energy_above_that_mixture_meV_per_atom": 105}, "measured": ["Measured at an unlisted temperature: a = 20.348 Å, b = 5.911 Å, c = 14.773 Å and β = 104.38° (Acta Crystallographica C 39, 819, 1983; COD 2020141). The relaxed volume is 0.7% smaller. In the measured cell, the relaxed fractional coordinates put every atom but H within 0.12 Å of its measured place, and every H within 0.25 Å. A measured place of H is often rough, above all where it was found with X-rays, which hardly see H and put it too near the atom that it is bonded to. One S atom's 3 nearest O in the measured crystal lie at a mean of 1.42 Å, and in the relaxed one the same atoms lie at a mean of 1.46 Å. Either the calculation or the measurement may be at fault, since published coordinates are often much less sure than the cell.", "Measured: volume 15.94 Å³/atom (diffraction)."], "structure": {"cell": {"a": 20.554, "b": 5.865, "c": 14.576, "beta": 103.29}, "sites": [["K", "2a", 0, 0, 0], ["K", "2c", 0, 0, 0.5], ["K", "4i", 0.2076, 0, 0.1294], ["K", "4i", 0.2204, 0, 0.6146], ["K", "4i", 0.4164, 0, 0.2856], ["K", "4i", 0.4218, 0, 0.8016], ["H", "4i", 0.1185, 0, 0.87], ["H", "4i", 0.3337, 0, 0.0461], ["H", "4i", 0.4007, 0, 0.5794], ["S", "4i", 0.0476, 0, 0.2901], ["S", "4i", 0.1599, 0, 0.3455], ["S", "4i", 0.1805, 0, 0.8524], ["S", "4i", 0.3692, 0, 0.4874], ["S", "4i", 0.3928, 0, 0.0211], ["O", "4i", 0.0378, 0, 0.1869], ["O", "4i", 0.2268, 0, 0.9443], ["O", "4i", 0.2978, 0, 0.4833], ["O", "4i", 0.4443, 0, 0.1087], ["O", "8j", 0.0218, 0.209, 0.3257], ["O", "8j", 0.1071, 0.2929, 0.0349], ["O", "8j", 0.1081, 0.2926, 0.5521], ["O", "8j", 0.1758, 0.2098, 0.2961], ["O", "8j", 0.1834, 0.2078, 0.7979]], "relaxed_in": "r²SCAN", "before_relaxation": {"source": "a measured one from the Crystallography Open Database", "space_group": "C2/m", "cell": {"a": 20.348, "b": 5.911, "c": 14.773, "beta": 104.38}, "sites": [["K", "2a", 0, 0, 0], ["K", "2c", 0, 0, 0.5], ["K", "4i", 0.2068, 0, 0.1286], ["K", "4i", 0.2221, 0, 0.6135], ["K", "4i", 0.4151, 0, 0.2846], ["K", "4i", 0.4242, 0, 0.803], ["H", "4i", 0.114, 0, 0.855], ["H", "4i", 0.338, 0, 0.033], ["H", "4i", 0.403, 0, 0.564], ["S", "4i", 0.0458, 0, 0.2881], ["S", "4i", 0.158, 0, 0.3432], ["S", "4i", 0.1776, 0, 0.8493], ["S", "4i", 0.3708, 0, 0.4878], ["S", "4i", 0.3911, 0, 0.0179], ["O", "4i", 0.034, 0, 0.1864], ["O", "4i", 0.2214, 0, 0.94], ["O", "4i", 0.2996, 0, 0.4848], ["O", "4i", 0.4397, 0, 0.1071], ["O", "8j", 0.0207, 0.2055, 0.3233], ["O", "8j", 0.106, 0.2973, 0.0361], ["O", "8j", 0.108, 0.2959, 0.5525], ["O", "8j", 0.1741, 0.2069, 0.2954], ["O", "8j", 0.1834, 0.1999, 0.7982]]}}, "notes_on_the_results": {"notes": ["DFT reaches this structure both by itself and after a learned potential has taken the relaxation's first steps. No distortion of lower symmetry was looked for, except any that an order of spins or orbitals brings, so the crystal may be unstable against one.", "The relaxed crystal is itself among the listed phases, one from the Materials Project, and the Materials Project or the COD lists a sample in its space group.", "No moments survive from a start with parallel spins.", "The band gap is indirect, from the zone-boundary point k = (0.5, 0.5, 0) to Γ. The least direct gap lies at Γ. Here k is in the reciprocal axes of the conventional cell."]}, "run_times": {"relaxation_and_ground_state": ["The learned potential PET-MAD, first guess at the structure, which DFT may not use (54 atoms): 16 s on 4 vCPUs (Intel Xeon).", "r²SCAN single point, 3 runs (54 atoms): from 14 s (60 k-points) to 40 s (16 k-points, spin-polarised) on 16 vCPUs, summing to 90 s.", "r²SCAN relaxation, 2 runs (54 atoms): 20 s (15 k-points, 10 steps) and 67 s (10 k-points, 13 steps) on 16 vCPUs.", "r²SCAN single point with band energies, 2 runs (54 atoms, 15 k-points): 18 s (bands at 36 k-points) and 29 s (bands at 19 k-points) on 16 vCPUs.", "Together these used 61 vCPU-minutes."]}}